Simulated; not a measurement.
{"formula": "AgAlI4", "space_group": "I-4", "property": "Bader charges", "method": {"name": "r²SCAN+rVV10, with Bader's analysis of the density", "program": "our DFT code", "known_error": "In our tests on over 100 crystals, our DFT code's and VASP's mean charges of an element differed by 0.01 e in the median, and by about 0.3 e at most, in perchlorates, where our DFT code's match a calculation with all the electrons."}, "notes": ["A Bader charge is not an oxidation state: in a salt it's usually smaller, and in an alloy it also counts how the atoms share the space.", "Our own script averages the atoms' charges, and gives any maximum of the density on a bond between two like atoms of a non-metal or metalloid to those atoms.", "The values leave out spin–orbit coupling.", "The remaining notes are on the crystal's structure and ground state.", "r²SCAN+rVV10 puts Cu's and Ag's filled d levels too high, so such a compound's gap is typically 1 to 2 eV too narrow, and can close.", "With spin–orbit coupling a gap in r²SCAN+rVV10 is usually too narrow, so it needn't be nearer the real one than the gap without."], "values": {"mean_charges_e": {"Ag": 0.33, "Al": 2.18, "I": -0.63}, "mean_basin_volumes_Å3": {"Ag": 25.2, "Al": 6.8, "I": 49.6}}, "structure": {"cell": {"a": 6.29, "c": 11.651}, "sites": [["Ag", "2a", 0, 0, 0], ["Al", "2c", 0, 0.5, 0.25], ["I", "8g", 0.2199, 0.2424, 0.3711]], "relaxed_in": "r²SCAN+rVV10", "starting_structure": "a calculated one, made by putting other elements into a structure from the Materials Project or the Crystallography Open Database and relaxing it with the learned potential PET-OMat"}, "ground_state": {"method": "r²SCAN+rVV10", "program": "our DFT code", "energy_above_hull_meV_per_atom": 0, "magnetic_order": "none"}, "run_times": {"this_property": ["Our DFT code, r²SCAN+rVV10 single point with Bader charges (6 atoms, 200 k-points): 38 s on 4 vCPUs (Intel Xeon)."]}}